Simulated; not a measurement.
{"formula": "AgGaSe2", "space_group": "I-42d", "property": "the elastic constants, and the bulk, shear and Young's moduli", "method": {"name": "small strains, starting from the crystal as relaxed in RPBE", "program": "our DFT code", "run_in": "RPBE", "as_run": ["Our DFT code strained the relaxed crystal, in RPBE."], "in_general": "The cell is strained slightly along each independent direction, its atoms are relaxed, and the elastic constants are read from the stresses, in the ground state's own method and magnetic order. The moduli are Hill's means for a dense polycrystal at 0 K. They say how a perfect crystal gives at first, and nothing of when it yields or breaks. Our DFT code, VASP or ABINIT gives the forces and stresses, and our own scripts fit the constants to them. Outside our DFT code they also relax the atoms, and they correct VASP's stress for its cutoff."}, "notes": ["Our DFT code strained the relaxed crystal, in RPBE."], "structure": {"cell": {"a": 6.146, "c": 11.378}, "sites": [["Ag", "4a", 0, 0, 0], ["Ga", "4b", 0, 0, 0.5], ["Se", "8d", 0.2819, 0.25, 0.125]], "relaxed_in": "RPBE", "starting_structure": "a measured one from the Crystallography Open Database"}, "values": {"bulk_modulus_in_GPa": 43, "shear_modulus_in_GPa": 17, "Young's_modulus_in_GPa": 46}, "notes_on_the_results": {"notes": ["Elastic constants in GPa (atoms relaxed under strains of about 1%, x along a and y in the plane of a and b): C₁₁ = 59.6, C₁₂ = 34.8, C₁₃ = 35.4, C₃₃ = 53.9, C₄₄ = 22.6, C₆₆ = 23.9.", "A polycrystal, by Hill's mean: bulk modulus 42.7 GPa, shear modulus 17.2 GPa, Young's modulus 45.6 GPa, Poisson's ratio 0.32."]}, "run_times": {"this_calculation": ["Our DFT code, RPBE relaxation in a fixed cell for the elastic constants, 5 runs (8 atoms, 11×11×11 k-mesh): from 8 s (1 step) to 3.4 min (5 steps) on 16 vCPUs, summing to 10 min.", "Our DFT code, RPBE single point for the elastic constants (8 atoms, 11×11×11 k-mesh): 35 s on 4 vCPUs (Intel Xeon).", "Together these used 2.7 vCPU-hours."]}}